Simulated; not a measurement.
{"formula": "Au10Zn6Ga", "space_group": "P-31m", "property": "optical response and colour of a metal", "method": {"name": "r²SCAN", "program": "dft", "known_error": "In our tests on 21 metals, its reflectance near 633 nm missed the measured one by 4 percentage points in the median, but by 19 to 28 in copper, TiN and AuAl₂, and in an earlier test by 38 in VN."}, "notes": ["The spectrum is that of independent particles, without local fields or spin–orbit coupling. The free electrons' damping isn't calculated, but taken as 0.1 eV. The transitions between bands are smeared by 0.1 eV, and their lifetimes, which would smooth peaks and dips, are left out.", "A reflectance is a flat surface's at normal incidence, and the colour is that of its mirror reflection in daylight. They and ε are means over polarisations. The film is free-standing and has that mean ε, and the sunlight is AM1.5G. The sphere is far smaller than the wavelength, and a value for a range is a mean over photon energy.", "r²SCAN puts the filled d bands of Au too high, so any transitions from them begin too low, in a true metal by some tenths of an eV.", "The lowest plasmon is taken as the first energy at which ε₁ rises through zero with an ε₂ under 2, or under 5 if that zero is sharp."], "values": {"unscreened_plasma_energy_of_free_electrons_eV": 6.65, "least_unscreened_plasma_energy_over_polarisations_eV": 6.52, "polarisation_of_plasmon_and_onset": "none, as they are those of the mean ε", "lowest_plasmon_eV": null, "interband_onset_eV": null, "reflectance_percent": {"450 nm": 69, "550 nm": 74, "633 nm": 75, "650 nm": 76}, "permittivity_at_633_nm": {"ε1": -17, "ε2": 15}, "interband_ε2": {"0.5 eV": 130, "0.75 eV": 65, "1 eV": 48, "1.25 eV": 28, "1.5 eV": 18, "2 eV": 14, "3 eV": 7.4, "5 eV": 4.0}, "plasmonic_quality_−ε1/ε2_at_633_nm": 1.1, "colour_CIELAB": {"L*": 89, "a*": -1, "b*": 4, "C*": 4}, "sunlight_absorbed_by_an_opaque_piece_percent": 21, "daylight_through_a_10_nm_film_percent": 26, "width_of_hyperbolic_range_eV": 0.0, "absorption_of_a_small_sphere_in_water_um2_per_um3": {"400 to 700 nm": 17, "700 to 1350 nm": 2.2}, "mean_interband_ε2_from_800_to_2500_nm": 50}, "structure": {"cell": {"a": 7.684, "c": 5.472}, "sites": [["Au", "2c", "1/3", "2/3", 0], ["Au", "2d", "1/3", "2/3", 0.5], ["Au", "6k", 0.2737, 0, 0.3007], ["Zn", "6k", 0.3768, 0, 0.7876], ["Ga", "1a", 0, 0, 0]], "relaxed_in": "r²SCAN", "starting_structure": "a calculated one from the Alexandria database"}, "ground_state": {"method": "r²SCAN", "program": "dft", "energy_above_hull_meV_per_atom": 44, "magnetic_order": "none"}, "notes_on_the_results": {"notes": ["The free electrons' plasma energy is 6.65 eV (6.5 across c and 6.9 along c). The mean ε₁ first rises through zero at 6.31 eV, but with an ε₂ of 3.7 that is too damped to count as a plasmon. With such a loss a zero counts only if its width is under a fifth of its energy, and this one's width is more than that energy. The mean ε has no plasmon up to 22 eV.", "The mean ε₂ of the transitions between bands is already over 1 at 0.3 eV, the lowest energy that is looked at, so no onset is given.", "At 633 nm, depending on the polarisation, it reflects 76% across c and 74% along c, a contrast of 2 points.", "The absorption of a small sphere of it in water has no strong, clear peak between 0.5 and 5 eV, but rises to 106 μm² per μm³ by 5 eV. The sphere's plasmon needs ε₁ near −3.5 and a small ε₂.", "From 6.24 eV to 7.66 eV, ε₁ is negative for one polarisation and positive for another. But to count as hyperbolic it has to be larger in size than ε₂ in both, and no such range is 0.05 eV wide. Within that stretch it comes nearest at 6.96 eV, where ε is 0.26 + 3.7i across c and −0.26 + 3.8i along c."]}, "run_times": {"this_property": ["r²SCAN single point with independent-particle optics (17 atoms, 288 k-points, 224 bands, k·p interpolation between the k-points): 5.8 min on 4 vCPUs (Intel Xeon)."]}}